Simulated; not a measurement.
{"formula": "V5NiRu6", "space_group": "Immm", "property": "orbital make-up of the electronic states", "method": {"name": "r²SCAN, with Löwdin's projections of the states", "program": "our DFT code", "known_error": "In our tests on 61 crystals, our DFT code and VASP agreed within 0.05 eV on a centre and 1 point on a share nine times in ten, but another choice of orbitals often changes a share by 10 to 60% of itself, and typically moves a centre by 0.1 eV, or by 0.3 for an early metal's d and 0.7 for a metal's p."}, "notes": ["Our DFT code projects the states on free atoms' orbitals, made orthogonal by Löwdin's method, and our own script averages over energy, so counts and shares are approximate.", "A shell's centre is the mean energy of the middle 80% of its filled states, over all its element's atoms, and its marks are the means around their 10% and 90% points. Its count includes its share of the bonds, so a formally empty shell has one too.", "Energies are from the Fermi level, and states are counted down to −12 eV, or −17 for V 3d. A shell may have gaps between its marks, so its centre is a mean and needn't be a level. Weight in a distant band can pull a mark far out, and the centre too.", "Densities of states are of both spins, and are converged to about 5%, except beside narrow peaks and in dips. Those at the Fermi level are averaged over about 0.1 eV, so beside a steep edge they take in its tail.", "The rest of the states lies in shells that aren't named, such as most elements' outer s, or in no orbital, as between the atoms. Most metals' empty p shells aren't projected on, so their neighbours' counts and shares take in part of that weight."], "caution": "The crystal's structure or ground state is in some doubt; see the notes after the results.", "values": {"filled_shells": {"V 3d": {"electrons_per_atom": 3.8, "centre_eV": -2.86, "lower_mark_eV": -5.0, "upper_mark_eV": -0.5}, "Ni 3d": {"electrons_per_atom": 8.8, "centre_eV": -1.82, "lower_mark_eV": -4.0, "upper_mark_eV": -0.4}, "Ru 4d": {"electrons_per_atom": 7.3, "centre_eV": -3.48, "lower_mark_eV": -5.2, "upper_mark_eV": -1.3}}, "states_at_the_fermi_level_per_eV_per_atom": 0.81, "mean_states_per_eV_per_atom_in_ranges_from_the_fermi_level": {"−1.5 to 0 eV": 0.79, "−0.3 to 0 eV": 0.76, "0 to 0.3 eV": 0.88, "0 to 1.5 eV": 1.68}, "shares_at_the_fermi_level_percent": {"V 3d": 53, "Ru 4d": 29, "Ni 3d": 12, "the rest": 6}, "states_at_the_fermi_level_per_eV_per_atom_of_its_element": {"V 3d": 1.03, "Ni 3d": 1.14, "Ru 4d": 0.46}}, "structure": {"cell": {"a": 4.201, "b": 5.996, "c": 12.545}, "sites": [["V", "2a", 0, 0, 0], ["V", "4i", 0, 0, 0.3451], ["V", "4j", 0.5, 0, 0.1692], ["Ni", "2d", 0.5, 0, 0.5], ["Ru", "4h", 0, 0.2595, 0.5], ["Ru", "8l", 0, 0.2448, 0.1699]], "relaxed_in": "r²SCAN", "starting_structure": "a calculated one from the Alexandria database"}, "ground_state": {"method": "r²SCAN", "program": "our DFT code", "energy_above_hull_meV_per_atom": 30, "magnetic_order": "ferrimagnetic"}, "notes_on_the_results": {"notes": ["Within 1.5 eV of the Fermi level the density of states, per eV and atom and averaged over about 0.1 eV, is highest (2.17) at +0.90 eV. Within 1.5 eV of the Fermi level it is lowest (0.61) at −1.15 eV.", "The remaining notes are on the crystal's structure and ground state.", "DFT often gives a metal weak moments that the real one lacks, so this one's may not be real."]}, "run_times": {"this_property": ["Our DFT code, r²SCAN single point with density of states (12 atoms, 9×9×9 k-mesh, 17×17×17 k-mesh for the density of states, spin-polarised): 2.4 min on 16 vCPUs (AMD EPYC)."]}}